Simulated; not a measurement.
{"formula": "LuAsO4", "space_group": "I4_1/amd", "property": "phonon spectrum", "method": {"name": "harmonic phonons by finite displacements in r²SCAN", "program": "The DFT code for the forces and phonopy 4.13 for the interpolation, with our own scripts for the force constants and sums", "known_error": "In our tests of r²SCAN on insulators without moments, the highest optical frequency at Γ, without any longitudinal shift, was typically 1.3% from the measured one (91 crystals) and the entropy at 298 K 1.2% (62), with nine in ten within about 6 and 4%, but one soft polar mode was 30% too low."}, "notes": ["The force constants are from frozen waves at 4 distinct wavevectors, on a superlattice that is at least 11 Å across.", "The LO–TO splitting is from Born charges and ε∞ found by perturbation theory with r²SCAN.", "The optical frequencies at Γ are without the shift of the longitudinal modes.", "The sums over the modes are given whether or not the crystal survives to each temperature, and leave out anharmonicity and thermal expansion.", "An instability between the calculated wavevectors could be missed, as could a weak one to a uniform strain.", "The Debye temperature is that of a Debye spectrum with the same mean frequency, and can lie far from the usual one, which rests on the sound waves.", "The dispersion's lines are in the reciprocal axes of the conventional cell, and run from Γ up to the wave that doubles the primitive cell. A point with * is interpolated, which is least sure for the lowest branches, and can make a real mode imaginary. At ζ = 0 the longitudinal modes have their shift for that direction.", "Wavevectors q are in the reciprocal axes of the conventional cell.", "The remaining notes are on the crystal's structure and ground state.", "The gap in r²SCAN is typically 20 to 30% too narrow, by our tests."], "structure": {"origin_choice": 2, "cell": {"a": 6.958, "c": 6.234}, "sites": [["Lu", "4a", 0, 0.75, 0.125], ["As", "4b", 0, 0.25, 0.375], ["O", "16h", 0, 0.067, 0.1976]], "relaxed_in": "r²SCAN", "starting_structure": "a measured one from the Crystallography Open Database"}, "values": {"has_imaginary_modes": false, "highest_frequency_cm-1": 952, "optical_frequencies_at_gamma_cm-1": [94, 114, 114, 126, 155, 155, 179, 179, 208, 222, 225, 245, 245, 250, 309, 309, 329, 329, 344, 401, 431, 431, 448, 492, 508, 794, 794, 830, 830, 860, 878, 887, 895], "highest_longitudinal_frequency_at_gamma_cm-1": 941, "frequencies_at_zone_boundary_cm-1": {"q = (0, 0, 1)": [59, 59, 106, 106, 123, 123, 172, 172, 181, 181, 198, 198, 235, 235, 270, 270, 272, 272, 278, 278, 339, 339, 435, 435, 450, 450, 490, 490, 791, 791, 838, 838, 879, 879, 916, 916], "q = (1/2, 0, 1/2)": [74, 99, 108, 117, 133, 136, 139, 156, 168, 173, 192, 208, 226, 237, 241, 256, 274, 286, 293, 317, 353, 373, 388, 419, 422, 450, 513, 533, 796, 826, 830, 833, 865, 881, 884, 942], "q = (1/2, 1/2, 0)": [91, 91, 112, 112, 136, 136, 157, 157, 181, 181, 181, 181, 236, 236, 240, 240, 265, 265, 300, 300, 370, 370, 413, 413, 458, 458, 494, 494, 812, 812, 876, 876, 878, 878, 886, 886]}, "dispersion_cm-1": {"(ζ, 0, 0)": {"ζ = 0": [0, 0, 0, 94, 114, 114, 126, 155, 155, 179, 208, 219, 222, 225, 245, 245, 250, 309, 310, 329, 344, 390, 401, 431, 431, 448, 492, 508, 794, 830, 830, 860, 878, 887, 895, 903], "ζ = 1/2*": [42, 72, 109, 114, 126, 127, 146, 160, 177, 177, 193, 198, 230, 238, 242, 249, 250, 278, 299, 316, 339, 375, 415, 435, 435, 468, 484, 501, 794, 823, 835, 867, 877, 886, 889, 913], "ζ = 1": [59, 59, 106, 106, 123, 123, 172, 172, 181, 181, 198, 198, 235, 235, 270, 270, 272, 272, 278, 278, 339, 339, 435, 435, 450, 450, 490, 490, 791, 791, 838, 838, 879, 879, 916, 916]}, "(ζ, ζ, 0)": {"ζ = 0": [0, 0, 0, 94, 114, 114, 126, 155, 155, 179, 208, 219, 222, 225, 245, 245, 250, 309, 310, 329, 344, 390, 401, 431, 431, 448, 492, 508, 794, 830, 830, 860, 878, 887, 895, 903], "ζ = 1/4*": [53, 65, 83, 108, 116, 129, 129, 164, 165, 177, 200, 204, 227, 235, 242, 243, 246, 296, 296, 329, 345, 395, 400, 426, 428, 474, 482, 505, 799, 824, 847, 867, 879, 883, 888, 902], "ζ = 1/2": [91, 91, 112, 112, 136, 136, 157, 157, 181, 181, 181, 181, 236, 236, 240, 240, 265, 265, 300, 300, 370, 370, 413, 413, 458, 458, 494, 494, 812, 812, 876, 876, 878, 878, 886, 886]}, "(0, 0, ζ)": {"ζ = 0": [0, 0, 0, 94, 114, 114, 126, 155, 155, 179, 179, 208, 225, 245, 245, 250, 294, 309, 309, 329, 329, 344, 401, 431, 431, 492, 508, 522, 794, 794, 830, 830, 878, 887, 895, 942], "ζ = 1/2*": [70, 70, 98, 98, 129, 139, 139, 142, 156, 192, 192, 214, 218, 240, 249, 250, 250, 306, 306, 322, 350, 350, 403, 417, 417, 456, 515, 534, 796, 796, 830, 830, 868, 879, 886, 951], "ζ = 1": [59, 59, 106, 106, 123, 123, 172, 172, 181, 181, 198, 198, 235, 235, 270, 270, 272, 272, 278, 278, 339, 339, 435, 435, 450, 450, 490, 490, 791, 791, 838, 838, 879, 879, 916, 916]}}, "density_of_states": {"bin_width_cm-1": 50, "percent_of_modes": [1, 5, 14, 12, 11, 10, 5, 4, 8, 4, 4, 0, 0, 0, 0, 2, 7, 10, 3, 0]}, "mean_frequency_cm-1": 392, "mean_frequency_by_element_cm-1": {"Lu": 137, "As": 344, "O": 468}, "debye_temperature_of_the_mean_frequency_K": 752, "widest_gap_cm-1": 256, "branch_groups": [{"branches": 28, "range_cm-1": [0, 535], "kinetic_energy_percent": {"O": 61, "Lu": 21, "As": 18}}, {"branches": 8, "range_cm-1": [791, 952], "kinetic_energy_percent": {"O": 87, "As": 13}}], "zero_point_energy_meV_per_atom": 72.9, "vibrational_free_energy_meV_per_atom": {"50 K": 73, "100 K": 71, "200 K": 62, "298 K": 45, "600 K": -41, "1000 K": -210}, "vibrational_entropy_J_per_K_mol_atoms": {"50 K": 1.2, "100 K": 5.0, "200 K": 13.1, "298 K": 19.7, "600 K": 34.2, "1000 K": 46.1}, "isochoric_heat_capacity_J_per_K_mol_atoms": {"50 K": 3.0, "100 K": 8.3, "200 K": 14.8, "298 K": 18.3, "600 K": 22.6, "1000 K": 24.0}, "isochoric_specific_heat_at_298_K_J_per_g_K": 0.35, "mean_on_site_force_constant_N_per_m": {"Lu": 237, "As": 808, "O": 275}, "rms_displacement_along_one_axis_at_298_K_Å": {"Lu": 0.063, "As": 0.06, "O": 0.088}, "rms_displacement_along_one_axis_at_0_K_Å": {"Lu": 0.029, "As": 0.033, "O": 0.058}, "rms_displacement_by_axis_at_298_K_Å": {"Lu": {"c": 0.057, "perpendicular to c": 0.066}, "As": {"c": 0.051, "perpendicular to c": 0.064}, "O": {"c": 0.074, "perpendicular to c": 0.094}}}, "measured": ["The measured highest Raman-active phonon that isn't an LO mode is 905 cm⁻¹, the highest Raman-active mode, at room temperature, by Raman scattering, on a single crystal (Barros de Oliveira, thesis, 2012).", "A measured frequency includes anharmonicity, which a harmonic one leaves out, and a mode that the measurement doesn't see can lie higher."], "ground_state": {"method": "r²SCAN", "program": "dft", "energy_above_hull_meV_per_atom": 0, "magnetic_order": "none"}, "notes_on_the_results": {"notes": ["The zone's boundary is listed only where a wave doubles the cell. The softest mode there has 67% of its kinetic energy on Lu, 20% on As and 13% on O, and moves the atoms mostly perpendicular to c. Lu moves furthest."]}, "run_times": {"this_property": ["r²SCAN single point, 28 runs: from 16 s (12 atoms, 4×4×4 k-mesh) to 53 s (24 atoms, 32 k-points) on 4 vCPUs (AMD EPYC), summing to 15 min.", "r²SCAN DFPT permittivity and Born charges with their ground state (12 atoms, 4×4×4 k-mesh, further k-points of its own for the field's response): 11 s on 4 vCPUs (AMD EPYC 9R45).", "phonopy, phonon spectrum and thermal properties from given force constants (12 atoms): 3 s on 4 vCPUs (AMD EPYC).", "phonopy, phonon density of states from given force constants (12 atoms): 2 s on 4 vCPUs (AMD EPYC).", "phonopy, phonon dispersion from given force constants (12 atoms): 2 s on 4 vCPUs (AMD EPYC).", "Together these used 61 vCPU-minutes."]}}